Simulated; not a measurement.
{"formula": "Cs2PdSb2", "space_group": "Cmcm", "property": "refractive index and optical absorption", "method": {"name": "r²SCAN+rVV10 by independent particles, moved to HSE06's gap, without excitons, local fields, phonons or spin–orbit coupling", "program": "dft", "known_error": "In our tests on 54 crystals with direct gaps over 1.2 eV, it missed the refractive index measured below the gap by 3% on average, while Abbe numbers were about a quarter too high, and absorption near the edge was often only half the measured."}, "notes": ["If p, d or f levels of Sb form a band edge, spin–orbit coupling mixes them, which can brighten a weak or forbidden transition, though not one that parity forbids, and can shrink the spread between polarisations.", "The onsets share the error of HSE06's gap. In our tests on nine compounds of Pd, Pt or Ir without moments, none an oxide, fluoride or chloride, HSE06 missed the measured gap by 0.3 eV on average, either way.", "Coordinates of k are in the reciprocal axes of the conventional cell.", "The remaining notes are on the crystal's structure and ground state.", "Without spin–orbit coupling, a narrow gap in r²SCAN+rVV10 of a compound of Sb, Te, Hg or Tl can be too wide as well as too narrow."], "caution": "Some of these results are doubtful; see the notes after them.", "structure": {"cell": {"a": 7.532, "b": 15.06, "c": 6.772}, "sites": [["Cs", "4c", 0, 0.1988, 0.25], ["Cs", "4c", 0, 0.6036, 0.25], ["Pd", "4a", 0, 0, 0], ["Sb", "8g", 0.1851, 0.8992, 0.25]], "relaxed_in": "r²SCAN+rVV10", "starting_structure": "a calculated one from the Materials Project"}, "values": {"refractive_index_at_long_wavelengths": 3.01, "electronic_permittivity": 9.08, "refractive_index_at_589_nm": 3.12, "refractive_index_at_589_nm_by_polarisation": {"along a": 3.41, "along b": 2.99, "along c": 3.08}, "birefringence_at_long_wavelengths": 0.187, "birefringence_at_589_nm": 0.423, "abbe_number": null, "onset_of_direct_absorption_at_1_per_μm_eV": 1.47, "onset_above_band_gap_eV": 0.22, "onset_of_direct_absorption_at_10_per_μm_eV": 1.66, "direct_absorption_at_589_nm_per_μm": 39, "efficiency_of_an_ideal_solar_cell_0.5_μm_thick_by_direct_absorption_percent": 26.0}, "ground_state": {"method": "r²SCAN+rVV10", "program": "dft", "energy_above_hull_meV_per_atom": 0, "magnetic_order": "none"}, "notes_on_the_results": {"notes": ["Every transition is moved up by 0.35 eV, which makes the least direct gap 1.47 eV, as in HSE06. The band gap in HSE06 is 1.25 eV, and without phonons nothing is absorbed between the two.", "The transition across r²SCAN+rVV10's least direct gap, at a point near k = (0.55, 0.01, 0.33), is weak: its Kane energy 2|p|²/m is 0.26 eV, as a mean over polarisations (0.73 along a, 0.00 along b and 0.05 along c). The first transition at that point whose mean Kane energy is 1 eV or more lies 0.73 eV higher.", "Some polarisation reaches 1 per μm at 1.47 eV, and at 1.58 eV all of them do, a spread of 0.11 eV. By axis, it is first reached at 1.47 eV along a, 1.48 eV along b and 1.58 eV along c.", "Up to 8 eV, the mean ε₂, smoothed, has peaks of 15 at 1.9 eV, 6.3 at 3.3 eV and 7.2 at 4.2 eV.", "Light of 589 nm lies above the direct gap, so the index there is the real part of a complex one, which we haven't tested and which can change fast with the wavelength. The mean index doesn't rise from 656 nm to 486, where it is 3.89 and 1.88, so it has no Abbe number.", "Sunlight (AM1.5G) offers 37.7 mA/cm² above the band gap of 1.25 eV, of which a film 500 nm thick on a mirror, with no reflection at its front, absorbs 29.9 by direct transitions. With only the radiative loss of a perfect absorber with that gap, a film's efficiency would be 26.0%.", "Spin–orbit coupling, which is left out, narrows the least direct gap by 0.05 eV, and may move the onsets by as much."]}, "run_times": {"this_property": ["HSE06 single point with band energies (10 atoms, 48 k-points, bands at 4 k-points): 44 s on 16 vCPUs (AMD EPYC).", "r²SCAN+rVV10 single point with independent-particle optics, 2 runs (10 atoms, 48 k-points): 35 s (1 k-point for the optics, 28 empty bands) and 6.8 min (75 empty bands) on 4 vCPUs (AMD EPYC).", "Together these used 41 vCPU-minutes."]}}